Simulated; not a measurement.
{"formula": "CaPtIn4", "space_group": "Cmcm", "property": "electric field gradients and quadrupole couplings", "method": {"name": "r²SCAN", "program": "our DFT code", "known_error": "These runs use's own PAW data, which differ from the ground state's."}, "notes": ["The gradients are for atoms at rest. Vzz is the tensor's principal value of largest size. A coupling is the size of eQVzz/h, for the isotope's tabulated quadrupole moment Q (Stone, IAEA, INDC(NDS)-0833, 2021). A site's number counts its element's sites in the structure's order.", "Spin–orbit coupling is left out, which can move the gradients at and beside Pt and In. In our tests it moved some heavy elements' by next to nothing, and Bi's in Bi₂Se₃ by over half.", "We haven't compared a gradient at Pt with measurement, so the known error doesn't cover it."], "caution": "Some of these results are doubtful; see the notes after them.", "values": {"sites": {"Ca": {"Vzz_1e21_V_per_m2": 2.49, "asymmetry": 0.17, "isotope": "43Ca", "quadrupole_coupling_size_MHz": 2.46, "highest_NQR_line_MHz": 0.525}, "Pt": {"Vzz_1e21_V_per_m2": 4.87, "asymmetry": 0.16, "Vzz_axis": "along c"}, "In1": {"Vzz_1e21_V_per_m2": -9.71, "asymmetry": 0.75, "isotope": "115In", "quadrupole_coupling_size_MHz": 181, "highest_NQR_line_MHz": 28.8}, "In2": {"Vzz_1e21_V_per_m2": -16.8, "asymmetry": 0.31, "isotope": "115In", "quadrupole_coupling_size_MHz": 314, "highest_NQR_line_MHz": 51.9}, "In3": {"Vzz_1e21_V_per_m2": 7.02, "asymmetry": 0.98, "isotope": "115In", "quadrupole_coupling_size_MHz": 131, "highest_NQR_line_MHz": 20.0}}}, "structure": {"cell": {"a": 4.473, "b": 16.647, "c": 7.608}, "sites": [["Ca", "4c", 0, 0.3698, 0.25], ["Pt", "4c", 0, 0.7265, 0.25], ["In", "4a", 0, 0, 0], ["In", "4c", 0, 0.564, 0.25], ["In", "8f", 0, 0.1825, 0.0485]], "relaxed_in": "r²SCAN", "starting_structure": "a calculated one from the Alexandria database"}, "ground_state": {"method": "r²SCAN", "program": "our DFT code", "energy_above_hull_meV_per_atom": 7, "magnetic_order": "none"}, "repeats": [{"of": "a calculation of field gradients", "report": ["Electric field gradients at Pt, by VASP in r²SCAN, for the crystal at rest. Vzz is the tensor's principal value of largest size, in 10²¹ V/m², and η its asymmetry. Every atom is held where it was in our DFT code's calculation of the field gradients.", "Pt: Vzz = +5.11 along c and η = 0.01.", "Vzz at other sites: Ca +2.43, In1 −8.64, In2 −14.9, In3 −6.20 (with η = 0.99, so of unsure sign).", "Spin–orbit coupling is left out, which can move the gradients at and beside Pt and In.", "The number of sites follows from the structure, which the repeat holds, so it isn't checked.", "In our repeats of about 150 crystals, VASP's gradients of over 10²¹ V/m² at Os to Hg differed in size from those of our DFT code by a median 19%, and were the larger four times in five."]}], "notes_on_the_results": {"notes": ["By Löwdin's projections in our DFT code, Pt's d orbitals hold 9.09 electrons, and dxy + dx²−y² − (dxz + dyz)/2 − dz² is 0.00, with z along the axis of Vzz. These counts move charge from anions to cations, so they compare only between sites with like neighbours, and to about 0.03 electron. A positive imbalance makes Vzz more positive, but uneven p orbitals, which aren't counted, often outweigh it.", "The gradient at Pt is what is left of large parts that cancel.", "At Ca, In1, In2 and In3, a coarser mesh of k-points may change the gradient by up to a quarter, or by 0.04 × 10²¹ V/m² where it is small.", "Where the asymmetry is near 1, Vzz's sign and axis say little."]}, "run_times": {"this_property": ["Our DFT code, r²SCAN single point with electric field gradients (12 atoms, 756 k-points): 89 s on 4 vCPUs (Intel Xeon).", "Our DFT code, r²SCAN single point with electric field gradients on a coarser k-mesh as a check (12 atoms, 360 k-points): 63 s on 4 vCPUs (Intel Xeon).", "Our DFT code, r²SCAN single point (12 atoms, 360 k-points): 17 s on 16 vCPUs (AMD EPYC).", "Together these used 15 vCPU-minutes."]}}